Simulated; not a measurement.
{"formula": "Cr2Pd6Pt", "space_group": "Fmmm", "property": "altermagnetism and spin splitting", "method": {"name": "r²SCAN", "program": "dft", "known_error": "Its classing of a given order agreed with a second analysis for all 137 antiferromagnets in our tests, so it is as sure as the calculated order and structure."}, "notes": ["The values leave out spin–orbit coupling.", "The remaining notes are on the crystal's structure and ground state.", "r²SCAN puts the magnetic metals Cr, Fe and Co too low in energy beside many of their compounds, so one that has been made can seem unstable, most of all where that element is among its competing phases.", "r²SCAN can give a metal moments that are too large, or that the real one lacks, and can choose the wrong order."], "values": {"is_altermagnet": false, "largest_spin_moment_within_a_sphere_μB": 3.16}, "structure": {"cell": {"a": 3.937, "b": 11.397, "c": 11.818}, "sites": [["Cr", "8i", 0, 0, 0.3366], ["Pd", "8h", 0, 0.3346, 0], ["Pd", "16m", 0, 0.1612, 0.1692], ["Pt", "4a", 0, 0, 0]], "relaxed_in": "r²SCAN", "starting_structure": "a calculated one from the Alexandria database"}, "ground_state": {"method": "r²SCAN", "program": "dft", "energy_above_hull_meV_per_atom": 18, "magnetic_order": "antiferromagnetic"}, "notes_on_the_results": {"notes": ["In the calculated order, spins are opposed in all of the Cr–Cr pairs at 2.84 Å and in all at 3.86 Å. The real crystal's pattern can be another.", "It isn't an altermagnet, since an inversion takes one spin's atoms to the other's, which makes the two spins' bands the same at every k-point. None of the orders that were searched is one."]}}